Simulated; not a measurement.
{"material": "amorphous Ge₁₆Ga₅Se₇₉", "family": "infrared chalcogenide glasses", "design": {"base": "Se", "second": "Ga", "second_percent": 5, "third": "Ge", "third_percent": 16, "fourth": null, "fourth_percent": 0}, "nominal_atomic_percent": {"Ga": 5.0, "Ge": 16.0, "Se": 79.0}, "method": "One cell of this glass, which learned potentials quenched from the melt and DFT then relaxed. One cell's values scatter about the glass's. The melts were cooled under a load, which was chosen to bring six trial glasses near their measured densities. So fast a quench leaves more disorder than a real glass has, and the composition may really crystallise or unmix. VASP then calculated the cells in r²SCAN+rVV10 at one k-point, without spin. A cell counts as relaxed if no force is over 0.15 eV/Å. A learned potential proposes how the ions follow a strain or a field, and directions in which it slides are pinned. That can leave one cell's modulus a fifth too high. The moduli are Voigt's averages, an upper bound. Neighbours are counted within 0.4 Å of the sum of their covalent radii but not across four-membered rings, and their means are over the atoms. The mean bond length averages each kind of bond's median. The formation energy is from the elements' crystals and molecules, whose runs had their own cutoff and k-meshes, with no correction. The electrons' responses are plain r²SCAN's. The spectrum is of independent electrons on a finer mesh, with the empty bands raised by HSE06's shift. Tauc's line is fitted where α is 100,000 to 400,000 per cm. The index is at 1550 nm, from that spectrum alone. The index leaves out the defects' absorption, below the Tauc gap or under 0.25 eV in r²SCAN. A nearly gapless cell's index can be a fifth from the others'.", "check_against_measurements": {"summary": "Against measurements on chalcogenide films and glasses, this method's mean error, and its root-mean-square error in a change, were: density 3% low and 4% (32 cases, and 1 with no value); Young's modulus 14% low and 20% (32 cases); index 7% high and 11% (18 cases); dielectric constant κ 4% high and 24% (8 cases, and 2 with no value); Tauc gap 22% low and 29% (27 cases). Over amorphous materials of all sorts, they were 1% high and 2% for 50 bond lengths, and 1% high and 13% for 53 coordination numbers. Between like materials the Tauc gap did no better than predicting no change. There were too few cases to judge dielectric constant κ. No formation energy or thermal conductivity was compared.", "properties": {"density": {"bar": "met", "least_change_taken_as_resolved": "10%"}, "Young's modulus": {"bar": "missed, with an error in a change of 20%, against a bar of 13% and 44% for predicting no change", "least_change_taken_as_resolved": "22%"}, "refractive index": {"bar": "missed, with an error in a change of 11%, against a bar of 3.5% and 22% for predicting no change", "least_change_taken_as_resolved": "13%"}, "mean bond length": {"bar": "missed, with an error in a change of 2.7% among films, against a bar of 2% and 22% for predicting no change", "least_change_taken_as_resolved": "4%"}, "mean coordination number": {"bar": "missed, with an error in a change of 13% (15% among films), against a bar of 10% and 69% for predicting no change", "least_change_taken_as_resolved": "17%"}}, "failed": {"Tauc gap, between like materials": "an error in a change of 29%, against a bar of 9% and 24% for predicting no change"}}, "atoms_in_the_cell": {"Ga": 6, "Ge": 16, "Se": 80}, "density_g_per_cm3": 4.225, "youngs_modulus_gpa": 12.912, "mean_coordination": 2.49, "mean_bond_length_angstrom": 2.383, "formation_energy_ev_per_atom": -0.15, "static_dielectric_constant": 9.247, "refractive_index": 2.556, "tauc_gap_ev": 1.485, "bulk_modulus_gpa": 12.033, "shear_modulus_gpa": 4.887, "electronic_dielectric_constant": 6.37, "hse06_gap_between_levels_at_gamma_ev": 1.327, "failures": [], "structure_from_the_learned_potential": {"cubic_cell_side_angstrom": 14.537, "positions_angstrom": {"Ga": [[13.392, 13.558, 2.058], [11.18, 1.886, 1.998], [0.758, 11.94, 13.838], [11.644, 12.571, 7.531], [11.502, 5.11, 3.466], [2.064, 9.199, 11.127]], "Ge": [[5.129, 12.214, 6.692], [1.597, 1.926, 9.02], [5.03, 11.297, 10.16], [8.869, 8.061, 13.826], [14.037, 10.077, 2.041], [2.377, 8.969, 0.12], [14.225, 5.737, 5.894], [10.008, 4.916, 6.69], [8.663, 13.707, 6.379], [12.2, 10.388, 10.241], [14.026, 7.89, 8.642], [1.985, 2.425, 5.694], [12.347, 14.397, 13.843], [4.004, 5.659, 14.224], [11.233, 7.853, 1.347], [2.208, 3.852, 11.8]], "Se": [[2.056, 4.881, 6.136], [6.638, 10.406, 0.783], [12.848, 8.187, 10.716], [5.801, 13.554, 3.145], [13.218, 9.109, 6.73], [5.963, 4.607, 0.561], [10.936, 10.384, 8.308], [4.817, 13.493, 11.055], [0.287, 1.576, 7.079], [5.991, 6.191, 4.92], [7.491, 8.689, 9.251], [8.488, 6.355, 12.206], [1.224, 7.915, 12.916], [4.407, 9.462, 11.437], [1.615, 1.96, 3.417], [11.892, 9.499, 2.932], [5.794, 6.655, 7.227], [2.94, 11.293, 14.47], [11.167, 8.536, 13.604], [4.032, 7.173, 4.077], [8.87, 7.489, 1.602], [6.286, 13.5, 12.889], [3.229, 10.699, 4.11], [9.257, 11.577, 5.472], [4.015, 5.358, 11.873], [8.695, 1.797, 12.216], [1.271, 11.616, 11.347], [4.122, 1.562, 6.232], [7.89, 13.622, 1.613], [4.5, 7.885, 0.34], [0.978, 0.648, 10.909], [1.806, 8.185, 8.971], [13.406, 4.018, 4.553], [2.136, 4.443, 0.602], [1.271, 4.178, 9.669], [12.87, 0.921, 3.394], [0.28, 7.971, 5.342], [9.801, 3.578, 2.832], [8.85, 0.964, 4.784], [8.374, 13.942, 12.007], [13.887, 13.214, 8.255], [8.365, 11.306, 2.018], [0.128, 11.98, 3.292], [10.513, 2.594, 9.122], [7.373, 11.003, 9.724], [2.874, 1.552, 12.015], [6.514, 13.947, 7.452], [7.1, 3.461, 8.36], [10.869, 4.644, 10.204], [2.595, 5.337, 3.84], [5.45, 9.995, 3.884], [6.321, 10.228, 6.075], [13.589, 10.437, 14.318], [13.357, 5.675, 8.064], [12.613, 6.006, 1.544], [1.262, 8.454, 2.177], [5.682, 2.549, 14.024], [6.736, 7.339, 11.005], [11.568, 3.109, 7.042], [11.933, 13.791, 11.57], [11.665, 2.059, 14.192], [14.385, 11.22, 9.377], [10.01, 14.134, 8.279], [3.681, 12.906, 4.88], [0.183, 14.246, 14.487], [6.613, 2.72, 11.858], [5.055, 4.665, 8.159], [7.932, 3.735, 6.205], [7.585, 9.995, 13.237], [4.326, 0.163, 1.784], [9.858, 14.353, 2.942], [11.387, 12.881, 0.829], [10.54, 6.576, 5.12], [3.924, 1.495, 8.612], [0.568, 4.461, 13.395], [9.723, 6.111, 8.757], [11.236, 11.564, 12.053], [3.538, 11.664, 8.32], [3.899, 2.243, 2.798], [11.512, 12.275, 5.183]]}}, "structure_relaxed_by_dft": {"cubic_cell_side_angstrom": 14.587, "positions_angstrom": {"Ga": [[13.472, 13.581, 2.033], [11.263, 1.87, 2.018], [0.755, 11.946, 13.865], [11.679, 12.627, 7.607], [11.568, 5.113, 3.474], [2.06, 9.192, 11.172]], "Ge": [[5.109, 12.269, 6.688], [1.577, 1.929, 9.087], [5.04, 11.318, 10.183], [8.904, 8.087, 13.896], [14.113, 10.093, 2.036], [2.418, 8.988, 0.112], [14.227, 5.728, 5.917], [10.041, 4.933, 6.705], [8.68, 13.716, 6.413], [12.275, 10.396, 10.323], [14.076, 7.897, 8.654], [1.985, 2.447, 5.759], [12.375, 14.407, 13.861], [4.033, 5.674, 14.232], [11.292, 7.894, 1.352], [2.187, 3.851, 11.854]], "Se": [[2.036, 4.911, 6.171], [6.681, 10.48, 0.708], [12.884, 8.161, 10.732], [5.926, 13.637, 3.134], [13.268, 9.135, 6.753], [5.978, 4.573, 0.524], [11.002, 10.432, 8.398], [4.85, 13.521, 11.087], [0.266, 1.619, 7.132], [5.982, 6.248, 4.913], [7.544, 8.709, 9.324], [8.534, 6.368, 12.284], [1.24, 7.915, 12.99], [4.417, 9.445, 11.416], [1.667, 1.983, 3.462], [11.971, 9.534, 2.936], [5.841, 6.772, 7.214], [2.967, 11.318, 14.464], [11.22, 8.502, 13.629], [3.998, 7.215, 4.106], [8.915, 7.631, 1.657], [6.254, 13.541, 12.98], [3.216, 10.837, 3.998], [9.3, 11.59, 5.518], [4.034, 5.335, 11.887], [8.704, 1.757, 12.198], [1.331, 11.641, 11.395], [4.114, 1.603, 6.332], [7.916, 13.756, 1.568], [4.542, 7.898, 0.348], [0.99, 0.633, 10.984], [1.801, 8.242, 8.99], [13.458, 3.996, 4.552], [2.174, 4.475, 0.593], [1.167, 4.171, 9.759], [12.983, 0.892, 3.382], [0.247, 7.968, 5.364], [9.876, 3.579, 2.804], [8.938, 0.937, 4.813], [8.375, 13.918, 12.145], [13.926, 13.298, 8.354], [8.397, 11.433, 1.927], [0.123, 12.003, 3.307], [10.485, 2.588, 9.127], [7.392, 11.018, 9.791], [2.89, 1.558, 12.069], [6.532, 13.968, 7.47], [7.075, 3.546, 8.386], [10.825, 4.628, 10.235], [2.584, 5.383, 3.872], [5.422, 10.115, 3.825], [6.237, 10.248, 6.04], [13.646, 10.438, 14.363], [13.375, 5.68, 8.09], [12.668, 6.04, 1.548], [1.317, 8.504, 2.192], [5.688, 2.523, 14.007], [6.781, 7.315, 11.07], [11.583, 3.112, 7.075], [11.873, 13.785, 11.602], [11.684, 2.014, 14.24], [14.443, 11.297, 9.458], [10.002, 14.188, 8.314], [3.704, 13.019, 4.856], [0.179, 14.257, 14.485], [6.627, 2.669, 11.828], [5.043, 4.837, 8.207], [7.956, 3.747, 6.254], [7.635, 10.023, 13.235], [4.462, 0.299, 1.825], [9.923, 14.387, 2.998], [11.449, 12.902, 0.83], [10.632, 6.592, 5.128], [3.935, 1.653, 8.709], [0.576, 4.457, 13.473], [9.73, 6.126, 8.751], [11.281, 11.545, 12.16], [3.537, 11.739, 8.35], [3.972, 2.33, 2.898], [11.56, 12.27, 5.244]]}}, "run_times": ["melt and quench on a learned NEP in LAMMPS, and an anneal on PET-MAD-S 1.6, 6 runs (97 to 102 atoms): 894 to 987 s each on 4 vCPUs (AMD EPYC).", "r²SCAN+rVV10 relaxation in VASP, 6 runs (97 to 102 atoms): 363 to 1,279 s each on 16 vCPUs (AMD EPYC, Intel Xeon).", "r²SCAN response to a field in VASP, 2 runs (97 to 102 atoms): 3,907 to 4,319 s each on 16 vCPUs (AMD EPYC).", "r²SCAN+rVV10 force constants in VASP, 2 runs (97 to 102 atoms): 488 to 1,680 s each on 16 vCPUs (AMD EPYC).", "r²SCAN+rVV10 elastic constants in VASP, 6 runs (97 to 102 atoms): 1,107 to 1,842 s each on 16 vCPUs (AMD EPYC).", "HSE06 levels in VASP, 4 runs (97 to 102 atoms): 284 to 1,040 s each on 16 vCPUs (AMD EPYC).", "r²SCAN optical spectrum in VASP, 4 runs (97 to 102 atoms): 727 to 1,242 s each on 16 vCPUs (AMD EPYC).", "r²SCAN response to a field in VASP, with no result, 2 runs: 124 to 136 s each on 16 vCPUs (AMD EPYC)."]}